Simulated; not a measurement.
{"formula": "Co2HfTe3", "space_group": "P2_1/m", "property": "relaxed structure and formation energy", "method": {"name": "r²SCAN+rVV10", "program": "dft", "known_error": "On layered crystals in our tests, it missed measured formation enthalpies by 0.08 eV per atom and volumes by 1.9% on average. Its competing phases and elements may have used any of our builds. Put on one zero, their energies agreed within 0.13 meV per atom in nine of ten, but about one magnetic run in fifty ended in another state."}, "notes": ["A learned potential took the relaxation's first steps, and DFT finished it. No distortion of lower symmetry was looked for, except any that an order of spins or orbitals brings, so the crystal may be unstable against one.", "The values with spin–orbit coupling rest on a further run, with no atom moved and the spins started along c. All the others leave it out.", "The hull is built from a list of measured and predicted phases of these elements, in the same method. Most of those were relaxed by a learned potential and then loosely by DFT, which in a few left the potential's cell as it was.", "In our tests the cohesive energies of 22 transition metals missed by 0.4 eV per atom on average, and a compound carries its elements' errors in proportion.", "The states at the Fermi level are averaged over about 0.1 eV.", "A label such as Co1 counts that element's sites, in the structure's order.", "Our list of phases has no other structure of this formula, so none was compared.", "r²SCAN+rVV10 can give a metal moments that are too large, or that the real one lacks, and can choose the wrong order.", "r²SCAN puts the magnetic metals Cr, Fe and Co too low in energy beside many of their compounds, so this crystal's energy above the hull may be too high."], "caution": "Some of these results are doubtful; see the notes after them.", "values": {"formation_energy_eV_per_atom": -0.428, "energy_above_hull_meV_per_atom": 110, "cohesive_energy_eV_per_atom": 4.46, "band_gap_eV": 0.0, "states_at_fermi_level_per_eV_per_atom": 0.34, "unenhanced_sommerfeld_coefficient_mJ_per_K2_per_mol_of_atoms": 0.8, "density_g_per_cm3": 7.69, "volume_Å3_per_atom": 24.43, "magnetic_order": "antiferromagnetic", "kind_of_order_is_decided_in_this_method": false, "net_moment_μB_per_formula_unit": 0.0, "formation_energy_with_spin_orbit_eV_per_atom": -0.423, "band_gap_with_spin_orbit_eV": 0.0, "states_at_fermi_level_with_spin_orbit_per_eV_per_atom": 0.35, "dimensions_of_bonding": 2, "is_polar": false, "nearest_neighbours_Å": {"Co–Te": 2.55, "Co–Hf": 2.68}, "neighbours": {"Co1": "4 Te (2 at 2.55 and 2 at 2.58 Å), 2 Co at 2.65 Å and 3 Hf (2 at 2.68 and 1 at 2.71 Å) [CoTe₄ tetrahedron, angles 101 to 118°]", "Co2": "4 Te (1 at 2.58, 1 at 2.60 and 2 at 2.61 Å), 2 Co at 2.83 Å and 2 Hf at 3.06 Å [CoTe₄ tetrahedron, angles 96 to 118°]", "Hf": "5 Co (2 at 2.68, 1 at 2.71 and 2 at 3.06 Å) and 5 Te (1 at 2.82, 2 at 2.86 and 2 at 3.01 Å) [1 more Te at 3.41 Å]", "Te1": "3 Co (1 at 2.58 and 2 at 2.61 Å) and 1 Hf at 2.82 Å", "Te2": "3 Co (2 at 2.55 and 1 at 2.58 Å) and 2 Hf at 3.01 Å", "Te3": "2 Co at 2.58 and 2.60 Å and 2 Hf at 2.86 Å"}, "shortest_distances_of_other_pairs_Å": {"Hf–Hf": 3.94}, "lowest_mixture_of_other_formulas": [{"formula": "HfTe2", "space_group": "P-3m1", "share_of_atoms": 0.5, "formation_energy_eV_per_atom": -0.981, "structure_is_from": "the Materials Project"}, {"formula": "CoTe2", "space_group": "Pnnm", "share_of_atoms": 0.25, "formation_energy_eV_per_atom": -0.192, "structure_is_from": "the Materials Project"}, {"formula": "Co", "share_of_atoms": 0.25}], "energy_above_that_mixture_meV_per_atom": 110}, "structure": {"cell": {"a": 7.522, "b": 3.935, "c": 10.288, "beta": 105.7}, "sites": [["Co", "2e", 0.0367, 0.25, 0.4246], ["Co", "2e", 0.6017, 0.25, 0.088], ["Hf", "2e", 0.1913, 0.25, 0.6953], ["Te", "2e", 0.5707, 0.25, 0.8321], ["Te", "2e", 0.7415, 0.25, 0.5071], ["Te", "2e", 0.9611, 0.25, 0.1644]], "relaxed_in": "r²SCAN+rVV10", "before_relaxation": {"source": "a calculated one from the Alexandria database", "space_group": "P2_1/m", "cell": {"a": 7.79, "b": 3.905, "c": 10.506, "beta": 108.61}, "sites": [["Co", "2e", 0.0281, 0.25, 0.4259], ["Co", "2e", 0.5861, 0.25, 0.0851], ["Hf", "2e", 0.1998, 0.25, 0.6998], ["Te", "2e", 0.5786, 0.25, 0.8411], ["Te", "2e", 0.7502, 0.25, 0.509], ["Te", "2e", 0.9419, 0.25, 0.1636]]}}, "notes_on_the_results": {"notes": ["Through its 4 Te, Co1 shares edges with 2 Co and 3 Hf, and corners with 3 Co (Co–Te–Co 101 to 103°) and 2 Hf. Through its 4 Te, Co2 shares edges with 2 Co and 2 Hf, and corners with 3 Co (Co–Te–Co 98 to 103°) and 1 Hf. Through its 5 Te, Hf shares edges with 5 Co and 2 Hf, and corners with 3 Co.", "The strongest bonds, judged by their lengths, form layers, and the shortest contact between those is Te–Te at 3.89 Å.", "The formation energy is relative to ferromagnetic fcc Co (lower in r²SCAN+rVV10 than its usual form), hcp Hf and trigonal Te.", "The magnetic order is undecided, since the lowest states are too close to rank with confidence.", "Against the structure on which the magnetic orders were first compared, the lowest one's relaxation strains the crystal by up to 1.6% and shifts atoms by up to 0.14 Å."]}, "run_times": {"relaxation_and_ground_state": ["The learned potential PET-OMat, first guess at the structure, which DFT may not use (12 atoms): 8 s on 4 vCPUs (Intel Xeon).", "r²SCAN+rVV10 single point (12 atoms, 36 k-points, spin-polarised): 33 s on 4 vCPUs (Intel Xeon).", "r²SCAN+rVV10 single point, 32 runs (light settings): from 5 s (12 atoms, 144 k-points) to 2.0 min (24 atoms, 84 k-points, spin-polarised) on 16 vCPUs, summing to 24 min.", "r²SCAN+rVV10 relaxation, 9 runs (spin-polarised): from 32 s (12 atoms, 140 k-points, 9 steps) to 3.7 min (24 atoms, 168 k-points, 5 steps) on 16 vCPUs, summing to 17 min.", "r²SCAN+rVV10 single point, 4 runs (24 atoms, spin-polarised, light settings): from 70 s (84 k-points) to 2.6 min (80 k-points) on 16 vCPUs, summing to 6.1 min.", "r²SCAN+rVV10 single point with band energies (24 atoms, 168 k-points, bands at 122 k-points, spin-polarised): 4.0 min on 16 vCPUs (Intel Xeon).", "r²SCAN+rVV10 single point with density of states (24 atoms, 32 k-points, 256-point k-mesh for the density of states, spin-polarised): 2.0 min on 16 vCPUs (Intel Xeon).", "r²SCAN+rVV10+SOC single point with density of states (24 atoms, 32 k-points, 256-point k-mesh for the density of states): 5.2 min on 16 vCPUs (Intel Xeon).", "Together these used 16 vCPU-hours."]}}